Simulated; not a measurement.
{"material": "amorphous SiO₂/largely crystalline HfO₂ with an oxide layer of 50% Ge and 50% V, at 3.6×10¹⁴ cations/cm²", "family": "thinner and thicker dipole layers between amorphous silica and largely crystalline hafnia", "design": {"dopant": "V", "codopant": "Ge", "share": 50, "cations": 4}, "added_cations_1e14_per_cm2": {"Ge": 1.81, "V": 1.81}, "method": "Learned potentials made this structure. NEP89 quenched the two films, and PET-MAD relaxed them, and then, with every mass set to 25 u, melted the middle of the stack at 5000 K, held it at 3200 K for 4.5 ps, cooled it to 1400 K in 9 ps and then to 100 K, and relaxed it. r²SCAN at 500 eV (PAW, Γ point, dipole correction) then relaxed it for up to 12 steps, towards 0.12 eV/Å. Atoms tagged 0 stayed where the potentials put them, and those tagged 2 moved as one body. The undoped stacks' and crystalline oxides' values were calculated beforehand in the DFT code, with the same PAW files. A threshold shift is the vacuum step of a blank, which is the same stack with a layer of HfO₂, less this stack's. The blank's layer has as many cations as this one. What HSE06 adds to the blank is taken from a blank with eight. No cell was tested for whether bonds still join the silica to the hafnia.", "check_against_measurements": "At this dose the method failed its check. With La, Al and Y, mean shifts from the blank were 0.165 V off, where predicting no shift gives 0.166, though the three came out in the measured order. From the stack with no layer, which wasn't the check's zero, they were 0.05 V off. The measured values were interpolated or scaled from other doses, and the other elements and quantities are unchecked at this one. No measured shift was compared for Ge. No measured shift was compared for V.", "limits": "There is no silicon channel, gate metal or fixed charge, and the layer was put at the interface by hand. The potentials have no explicit long-range electrostatics. PET-MAD's energies favour large dipoles more than r²SCAN's do, so it probably exaggerates differences between layers. The slab's free faces can set its gap. The melt's height is fixed by an assumed volume for each oxide, which the added thickness mostly repeats.", "note": "This is one small glass. Its step scatters from glass to glass by 0.6 to 1.2 V, depending on the layer, so only the mean of many is a prediction. A state's shares are as the DFT code divides it among the atoms, and another division would give other shares.", "zero_of_the_shifts": "The blank only adds HfO₂ to HfO₂, which should shift nothing, yet its vacuum step lies 0.21 ± 0.05 V from that of the stack with no layer, for an unknown cause. So the zero of these shifts is unsure by about that much, and those from the blank were mostly more negative than the measured ones. This layer's mean shift is negative from the blank and positive from the stack with no layer, so the calculation doesn't show which way it moves a threshold.", "threshold_shift_of_all_cells_V": {"mean": -0.14, "standard_error": 0.072, "cells": 121, "mean_from_the_stack_with_no_layer": 0.063}, "r2SCAN": {"vacuum_step_hafnia_less_silica_eV": 1.7, "slab_gap_eV": 1.213, "highest_filled_state_shares": {"O": 0.96, "Si": 0.0, "Hf": 0.04, "V": 0.0, "Ge": 0.0}, "lowest_empty_state_shares": {"O": 0.49, "Si": 0.51, "Hf": 0.0, "V": 0.0, "Ge": 0.0}, "threshold_shift_V": -2.386, "largest_force_left_eV_per_angstrom": 0.038, "dopants": {"Ge": {"effective_coordination_number": 4.1, "oxygen_bond_angstrom": 1.764, "share_of_its_oxygens_on_Si": 0.44, "share_of_its_oxygens_on_Hf": 0.67}, "V": {"effective_coordination_number": 3.91, "oxygen_bond_angstrom": 1.699, "share_of_its_oxygens_on_Si": 0.12, "share_of_its_oxygens_on_Hf": 0.75}}, "Si_O_Si_bridges": 42, "oxygens_on_one_Si": 11, "O_O_bonds": 0}, "structure_from_the_learned_potentials": {"cell_angstrom": [10.5, 10.5, 28.0], "elements": "O O O Si O Si Si Si O O O O O O Si O Si Si O O O O O O Si O Si O O Si Si Si O Si O O O Si Si O O O O O O O O Si O O O Si O Si O O O O O O Si O Si O Si O Si O Si O Si O O O O O O O Hf O O O O O O Hf Hf Hf O Hf O Hf O O Hf O O O O O O O O O O Hf O O Hf O O O O Hf O Hf Hf O O O O Hf O Hf O O Hf O O O Hf Hf O O Hf Hf Hf Hf O Hf Hf O O Hf O V O O Ge O O Ge O V O O O", "tags": "1010001111111110011110001100010101011111001110111010111000000010011100001121121121221222111112221212112112221122111122222121122111112122222122211111111111111", "positions_angstrom": [[5.912, 6.942, 11.283], [4.009, 0.845, 5.685], [1.766, 2.313, 11.928], [4.506, 9.771, 5.8], [3.148, 3.468, 6.152], [2.521, 4.906, 6.749], [4.063, 4.914, 9.541], [8.889, 2.997, 9.073], [6.238, 0.193, 12.36], [9.99, 5.503, 10.948], [10.22, 3.612, 12.877], [1.57, 7.43, 12.29], [3.594, 5.959, 10.669], [8.303, 9.56, 13.725], [4.034, 0.345, 14.359], [4.399, 2.02, 8.045], [7.486, 9.611, 5.991], [4.396, 2.027, 9.656], [3.404, 0.599, 12.928], [3.399, 0.945, 10.312], [8.082, 0.071, 10.908], [7.993, 0.663, 5.85], [10.472, 0.589, 6.234], [8.596, 8.468, 5.577], [6.465, 0.327, 10.742], [7.937, 6.389, 9.736], [9.773, 7.464, 6.133], [3.448, 8.718, 5.089], [9.188, 4.302, 8.262], [2.486, 0.866, 11.658], [3.411, 1.947, 6.747], [9.082, 6.887, 10.788], [0.634, 7.739, 5.243], [1.327, 3.223, 13.222], [2.069, 1.305, 7.406], [1.545, 10.056, 11.463], [3.69, 8.494, 11.209], [7.915, 0.123, 12.598], [4.332, 7.067, 11.64], [8.901, 3.066, 10.62], [2.666, 6.396, 6.041], [0.243, 10.16, 8.63], [9.692, 8.229, 10.186], [3.793, 3.442, 10.117], [0.989, 2.221, 14.451], [9.349, 5.873, 6.06], [5.812, 9.766, 9.744], [2.052, 8.509, 11.194], [1.629, 8.128, 9.641], [8.902, 1.745, 8.128], [5.942, 1.774, 10.16], [9.834, 4.478, 6.774], [5.702, 5.003, 9.408], [9.289, 4.266, 11.735], [2.026, 4.605, 13.581], [1.863, 9.152, 6.929], [10.144, 7.732, 7.71], [6.03, 9.548, 5.218], [9.42, 3.087, 5.968], [0.948, 4.583, 6.922], [9.185, 1.55, 6.528], [3.348, 5.159, 8.106], [6.345, 6.438, 9.804], [7.209, 9.273, 7.554], [2.166, 7.961, 5.814], [5.058, 1.581, 14.566], [0.211, 8.564, 9.0], [8.562, 7.358, 12.219], [1.078, 0.036, 7.29], [4.611, 9.432, 7.397], [5.838, 8.989, 8.352], [5.655, 7.423, 8.74], [6.067, 6.378, 17.067], [7.951, 4.771, 12.45], [1.654, 4.264, 22.859], [1.678, 8.191, 14.952], [5.842, 2.788, 16.94], [4.093, 0.755, 22.909], [9.921, 9.276, 18.47], [7.66, 1.198, 15.542], [1.689, 2.517, 20.902], [8.597, 1.534, 12.959], [1.653, 0.764, 22.855], [6.906, 7.758, 22.86], [10.494, 0.649, 19.297], [5.531, 4.258, 21.386], [0.282, 4.26, 21.384], [8.199, 6.007, 22.484], [1.231, 2.378, 17.187], [9.258, 2.341, 14.619], [9.73, 3.862, 15.882], [4.238, 6.697, 17.948], [3.158, 5.214, 18.546], [4.096, 4.257, 22.91], [5.53, 0.756, 21.387], [9.344, 0.76, 22.911], [9.768, 8.475, 16.64], [1.691, 9.508, 20.901], [4.522, 9.342, 14.607], [9.346, 4.259, 22.909], [10.056, 0.719, 15.593], [8.063, 8.056, 18.859], [9.662, 2.511, 21.094], [4.639, 8.836, 17.274], [2.451, 7.675, 18.05], [8.197, 9.506, 22.485], [9.667, 9.512, 21.096], [4.414, 2.506, 21.096], [6.506, 9.376, 18.372], [3.714, 6.827, 15.846], [6.941, 6.009, 20.9], [9.665, 6.009, 21.09], [6.864, 8.897, 16.292], [5.502, 7.725, 15.397], [0.22, 7.636, 19.301], [10.432, 2.505, 18.647], [8.196, 2.508, 22.486], [4.416, 9.506, 21.093], [6.942, 9.503, 20.902], [6.905, 4.261, 22.856], [1.655, 7.757, 22.853], [2.31, 6.616, 13.999], [1.692, 6.005, 20.897], [1.379, 6.021, 18.739], [4.119, 6.826, 13.211], [4.416, 6.006, 21.093], [0.28, 0.762, 21.386], [5.889, 0.711, 19.133], [8.557, 2.702, 18.189], [0.318, 4.346, 19.275], [2.697, 8.887, 16.463], [6.731, 2.538, 18.765], [9.347, 7.757, 22.906], [8.259, 10.346, 17.804], [0.283, 7.758, 21.381], [5.534, 7.756, 21.386], [2.947, 6.006, 22.482], [2.946, 2.508, 22.485], [4.096, 7.756, 22.91], [7.221, 6.228, 18.758], [2.947, 9.505, 22.484], [6.939, 2.507, 20.903], [6.903, 0.757, 22.856], [8.588, 9.705, 15.751], [6.131, 4.388, 19.22], [6.39, 2.334, 15.416], [7.304, 3.509, 14.672], [6.626, 6.659, 14.216], [8.06, 6.25, 13.458], [1.264, 10.089, 17.244], [0.828, 5.829, 16.69], [1.246, 1.034, 16.112], [2.856, 0.452, 15.535], [9.754, 5.514, 16.198], [5.592, 7.576, 19.279], [9.396, 6.215, 14.598], [8.742, 5.673, 17.539]]}, "structure_after_r2SCAN": {"cell_angstrom": [10.5, 10.5, 28.0], "elements": "O O O Si O Si Si Si O O O O O O Si O Si Si O O O O O O Si O Si O O Si Si Si O Si O O O Si Si O O O O O O O O Si O O O Si O Si O O O O O O Si O Si O Si O Si O Si O Si O O O O O O O Hf O O O O O O Hf Hf Hf O Hf O Hf O O Hf O O O O O O O O O O Hf O O Hf O O O O Hf O Hf Hf O O O O Hf O Hf O O Hf O O O Hf Hf O O Hf Hf Hf Hf O Hf Hf O O Hf O V O O Ge O O Ge O V O O O", "tags": "1010001111111110011110001100010101011111001110111010111000000010011100001121121121221222111112221212112112221122111122222121122111112122222122211111111111111", "positions_angstrom": [[5.769, 6.947, 11.32], [4.009, 0.845, 5.685], [1.608, 2.26, 12.041], [4.506, 9.771, 5.8], [3.148, 3.468, 6.152], [2.521, 4.906, 6.749], [3.989, 4.906, 9.578], [8.884, 3.001, 9.088], [6.061, 0.143, 12.393], [9.879, 5.513, 11.026], [10.029, 3.583, 12.916], [1.43, 7.41, 12.336], [3.479, 5.943, 10.684], [8.094, 9.558, 13.838], [3.743, 0.229, 14.465], [4.399, 2.02, 8.045], [7.486, 9.611, 5.991], [4.289, 2.005, 9.682], [3.216, 0.468, 12.979], [3.257, 0.962, 10.356], [7.963, 0.059, 11.008], [7.993, 0.663, 5.85], [10.472, 0.589, 6.234], [8.596, 8.468, 5.577], [6.356, 0.312, 10.799], [7.845, 6.378, 9.807], [9.773, 7.464, 6.133], [3.448, 8.718, 5.089], [9.188, 4.302, 8.262], [2.336, 0.832, 11.712], [3.411, 1.947, 6.747], [8.989, 6.903, 10.849], [0.634, 7.739, 5.243], [1.097, 3.158, 13.333], [2.069, 1.305, 7.406], [1.395, 10.031, 11.442], [3.564, 8.466, 11.28], [7.727, 0.111, 12.703], [4.189, 7.03, 11.708], [8.782, 3.114, 10.621], [2.666, 6.396, 6.041], [0.243, 10.16, 8.63], [9.579, 8.227, 10.169], [3.668, 3.428, 10.093], [0.696, 2.175, 14.551], [9.349, 5.873, 6.06], [5.764, 9.777, 9.728], [1.927, 8.481, 11.254], [1.541, 8.089, 9.682], [8.902, 1.745, 8.128], [5.815, 1.756, 10.217], [9.834, 4.478, 6.774], [5.621, 5.002, 9.466], [9.13, 4.288, 11.802], [1.814, 4.537, 13.688], [1.863, 9.152, 6.929], [10.144, 7.732, 7.71], [6.03, 9.548, 5.218], [9.42, 3.087, 5.968], [0.948, 4.583, 6.922], [9.185, 1.55, 6.528], [3.348, 5.159, 8.106], [6.255, 6.442, 9.866], [7.209, 9.273, 7.554], [2.166, 7.961, 5.814], [4.77, 1.455, 14.699], [0.15, 8.564, 9.032], [8.451, 7.396, 12.263], [1.078, 0.036, 7.29], [4.611, 9.432, 7.397], [5.838, 8.989, 8.352], [5.655, 7.423, 8.74], [5.744, 6.27, 17.153], [7.788, 4.813, 12.492], [1.275, 4.113, 22.997], [1.376, 8.061, 15.033], [5.579, 2.681, 17.051], [3.714, 0.604, 23.047], [9.533, 9.135, 18.66], [7.392, 1.142, 15.654], [1.31, 2.366, 21.04], [8.351, 1.552, 13.039], [1.274, 0.613, 22.994], [6.527, 7.607, 22.998], [10.143, 0.493, 19.431], [5.152, 4.107, 21.524], [-0.096, 4.11, 21.522], [7.82, 5.856, 22.622], [0.89, 2.284, 17.316], [8.988, 2.278, 14.747], [9.377, 3.833, 15.947], [3.888, 6.55, 18.025], [2.827, 5.083, 18.68], [3.717, 4.106, 23.048], [5.152, 0.605, 21.525], [8.965, 0.609, 23.05], [9.446, 8.398, 16.793], [1.312, 9.358, 21.04], [4.221, 9.224, 14.72], [8.968, 4.108, 23.047], [9.768, 0.645, 15.709], [7.702, 7.931, 18.994], [9.283, 2.361, 21.232], [4.313, 8.69, 17.366], [2.106, 7.517, 18.114], [7.818, 9.356, 22.623], [9.288, 9.361, 21.234], [4.035, 2.356, 21.234], [6.148, 9.251, 18.502], [3.416, 6.689, 15.881], [6.562, 5.858, 21.038], [9.286, 5.858, 21.228], [6.546, 8.823, 16.391], [5.243, 7.602, 15.516], [-0.126, 7.492, 19.431], [10.13, 2.364, 18.824], [7.817, 2.358, 22.624], [4.037, 9.355, 21.232], [6.563, 9.352, 21.041], [6.526, 4.11, 22.994], [1.276, 7.606, 22.991], [2.129, 6.543, 14.09], [1.313, 5.854, 21.035], [1.039, 5.881, 18.908], [3.941, 6.722, 13.254], [4.037, 5.856, 21.231], [-0.099, 0.611, 21.524], [5.535, 0.567, 19.252], [8.253, 2.573, 18.362], [-0.044, 4.227, 19.412], [2.367, 8.77, 16.568], [6.417, 2.39, 18.904], [8.968, 7.606, 23.044], [7.901, 10.242, 17.942], [-0.096, 7.607, 21.519], [5.155, 7.605, 21.524], [2.568, 5.855, 22.62], [2.567, 2.357, 22.623], [3.717, 7.605, 23.048], [6.861, 6.085, 18.901], [2.568, 9.354, 22.622], [6.56, 2.356, 21.041], [6.524, 0.606, 22.994], [8.282, 9.636, 15.9], [5.814, 4.246, 19.325], [6.101, 2.26, 15.516], [6.987, 3.431, 14.738], [6.456, 6.738, 14.239], [7.9, 6.302, 13.511], [0.987, 9.995, 17.362], [0.497, 5.707, 16.85], [0.949, 0.93, 16.258], [2.52, 0.342, 15.58], [9.436, 5.479, 16.314], [5.226, 7.409, 19.388], [9.192, 6.201, 14.679], [8.395, 5.612, 17.632]]}, "run_times": ["melt and quench of 2 cells with the learned potential PET-MAD, 64 runs (157 atoms): 1,964 to 4,456 s each on 4 vCPUs (AMD EPYC, Intel Xeon).", "r²SCAN relaxation, 128 runs (157 atoms): 90 to 927 s each on 16 vCPUs (AMD EPYC, Intel Xeon).", "HSE06 single point, 4 runs (157 atoms): 409 to 701 s each on 16 vCPUs (AMD EPYC)."]}